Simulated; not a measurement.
{"formula": "BaTiS3", "space_group": "Cmc2_1", "property": "band gap", "method": {"name": "HSE06, without phonons or spin–orbit coupling, but for the values that name the coupling", "program": "dft", "known_error": "In our tests on 27 semiconductors to which it gave under 1 eV, HSE06 missed the measured gap by 0.2 eV on average."}, "notes": ["The change that spin–orbit coupling makes to the gap is from HSE06 made self-consistent with it."], "values": {"band_gap_eV": 0.73, "gap_type": "direct", "valence_top_at": "Γ", "conduction_bottom_at": "Γ", "least_direct_gap_eV": 0.73, "band_gap_with_spin_orbit_eV": 0.73, "least_direct_gap_with_spin_orbit_eV": 0.73}, "measured": ["Measured on BaTiS3 (quasi-1D hexagonal, P63cm): band gap 0.35 eV (polarised infrared transmission).", "Measured on BaTiS3 (hexagonal room-temperature phase, P63cm): band gap 0.3 eV (300 K, scanning tunnelling spectroscopy).", "Measured on BaTiS3 (hexagonal, P63cm): band gap 0.3 eV (approximate value).", "Measured on BaTiS3 (quasi-1D hexagonal, P63cm): band gap 0.28 eV (optical absorption)."], "structure": {"cell": {"a": 6.798, "b": 11.794, "c": 5.836}, "sites": [["Ba", "4a", 0, 0.1655, 0], ["Ti", "4a", 0, 0.4772, 0.2654], ["S", "4a", 0, 0.328, 0.5052], ["S", "8b", 0.2444, 0.4211, 0.9911]], "relaxed_in": "r²SCAN", "starting_structure": "a calculated one from the Open Quantum Materials Database"}, "ground_state": {"method": "r²SCAN", "program": "dft", "energy_above_hull_meV_per_atom": 0, "band_gap_eV": 0.23, "magnetic_order": "none"}, "run_times": {"this_property": ["HSE06 single point, 3 runs (10 atoms): from 11 s (36 k-points) to 17 s (64 k-points) on 16 vCPUs (AMD EPYC), summing to 44 s.", "HSE06 single point with band energies, 3 runs (10 atoms): from 13 s (36 k-points, bands at 2 k-points) to 22 s (64 k-points, bands at 4 k-points) on 16 vCPUs (AMD EPYC), summing to 51 s.", "r²SCAN+SOC single point with band energies (10 atoms, 75 k-points, with a search for the band edges over many further k-points): 14 s on 16 vCPUs (AMD EPYC).", "HSE06+SOC single point (10 atoms, 36 k-points): 52 s on 16 vCPUs (AMD EPYC).", "HSE06+SOC single point with band energies (10 atoms, 36 k-points, bands at 4 k-points): 95 s on 16 vCPUs (AMD EPYC).", "Together these used 68 vCPU-minutes."]}}